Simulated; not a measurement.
{"series": "Zn0.67Mg0.33O with n Ge on cation sites and n cation vacancies, in a cell of 48 formula units, stress-free", "what_changes": "the number n", "about": "These values are gathered from the members' own records, and the series may have further members that aren't given here. A pair of members is compared in the methods that have both. The methods disagree on it if two put it in opposite orders, each by more than any stated margin, and it's otherwise too close to tell if one is within that margin. Signs are counted likewise. A percentage is null where the mean size is within the margin. Agreement between methods doesn't show that they're right.", "quantities": [{"quantity": "the rock salt phase's energy over the wurtzite phase's, in meV per formula unit", "methods_and_checks": ["DFT, from structures that the learned potential PET-MAD proposed. Each semilocal functional has its own relaxations, and any other method is a single point on those of r²SCAN+rVV10. Rock salt's cations are always quasi-random. The nearest checks against measurements follow, for r²SCAN+rVV10. The dopant's share past which rock salt is lower than wurtzite, against where it first appears in films: 33% off on 4 values (mark 25%). This missed our marks. It's 49% against 35 to 40% in AlScN, 37% against 58% in ZnMgO, and 19% against 30% in AlCrN."], "members": [{"member": "n = 0 (Zn32Mg16O48)", "r²SCAN+rVV10": 15.5, "r²SCAN": 65.0, "PBEsol": 72.9, "LDA": 50.8, "HSE06": 116.6}, {"member": "n = 1 (Zn30Mg16GeO48)", "r²SCAN+rVV10": -19.9, "r²SCAN": 29.3, "PBEsol": 36.0, "LDA": 10.3, "HSE06": 80.4}, {"member": "n = 2 (Zn28Mg16Ge2O48)", "r²SCAN+rVV10": -43.7, "r²SCAN": 4.2, "PBEsol": 8.3, "LDA": -20.0, "HSE06": 53.2}], "agreement": {"margin": 2.0, "all methods": {"on_each_member's_sign": {"agree": 1, "disagree": 2}, "on_each_pair's_order": {"agree": 3, "disagree": 0}}, "r²SCAN against r²SCAN+rVV10": {"on_each_member's_sign": {"agree": 1, "disagree": 2}, "on_each_pair's_order": {"agree": 3, "disagree": 0}, "mean_difference": 48.9, "mean_absolute_difference_as_percent_of_the_mean_size": 185.3, "mean_absolute_difference_in_changes_between_members_as_percent_of_their_mean_size": 2.7}, "PBEsol against r²SCAN+rVV10": {"on_each_member's_sign": {"agree": 1, "disagree": 2}, "on_each_pair's_order": {"agree": 3, "disagree": 0}, "mean_difference": 55.1, "mean_absolute_difference_as_percent_of_the_mean_size": 209.0, "mean_absolute_difference_in_changes_between_members_as_percent_of_their_mean_size": 9.1}, "LDA against r²SCAN+rVV10": {"on_each_member's_sign": {"agree": 2, "disagree": 1}, "on_each_pair's_order": {"agree": 3, "disagree": 0}, "mean_difference": 29.7, "mean_absolute_difference_as_percent_of_the_mean_size": 112.8, "mean_absolute_difference_in_changes_between_members_as_percent_of_their_mean_size": 19.6}, "HSE06 against r²SCAN+rVV10": {"on_each_member's_sign": {"agree": 1, "disagree": 2}, "on_each_pair's_order": {"agree": 3, "disagree": 0}, "mean_difference": 99.4, "mean_absolute_difference_as_percent_of_the_mean_size": 377.1, "mean_absolute_difference_in_changes_between_members_as_percent_of_their_mean_size": 7.1}}}, {"quantity": "the wurtzite phase's gap, in eV", "methods_and_checks": ["DFT, from structures that the learned potential PET-MAD proposed. Each semilocal functional has its own relaxations, and any other method is a single point on those of r²SCAN+rVV10. The gap counts a defect's level. The nearest checks against measurements follow. The HSE06 gap, against AlScN, AlBN, AlYN and ZnMgO films: 12% off on 13 values (mark 10%); the changes are 39% off; 7 of 8 go the right way. This missed our marks."], "members": [{"member": "n = 0 (Zn32Mg16O48)", "r²SCAN+rVV10": 2.03, "r²SCAN": 2.07, "PBEsol": 1.48, "LDA": 1.59, "HSE06": 3.34}, {"member": "n = 1 (Zn30Mg16GeO48)", "r²SCAN+rVV10": 1.66, "r²SCAN": 1.69, "PBEsol": 1.12, "LDA": 1.22, "HSE06": 2.89}, {"member": "n = 2 (Zn28Mg16Ge2O48)", "r²SCAN+rVV10": 1.64, "r²SCAN": 1.65, "PBEsol": 1.07, "LDA": 1.18, "HSE06": 2.86}], "agreement": {"margin": 0.03, "all methods": {"on_each_member's_sign": {"agree": 3, "disagree": 0}, "on_each_pair's_order": {"agree": 2, "disagree": 0, "too_close_to_tell": 1}}, "r²SCAN against r²SCAN+rVV10": {"on_each_member's_sign": {"agree": 3, "disagree": 0}, "on_each_pair's_order": {"agree": 2, "disagree": 0, "too_close_to_tell": 1}, "mean_difference": 0.0267, "mean_absolute_difference_as_percent_of_the_mean_size": 1.5, "mean_absolute_difference_in_changes_between_members_as_percent_of_their_mean_size": 7.7}, "PBEsol against r²SCAN+rVV10": {"on_each_member's_sign": {"agree": 3, "disagree": 0}, "on_each_pair's_order": {"agree": 2, "disagree": 0, "too_close_to_tell": 1}, "mean_difference": -0.553, "mean_absolute_difference_as_percent_of_the_mean_size": 31.1, "mean_absolute_difference_in_changes_between_members_as_percent_of_their_mean_size": 7.7}, "LDA against r²SCAN+rVV10": {"on_each_member's_sign": {"agree": 3, "disagree": 0}, "on_each_pair's_order": {"agree": 2, "disagree": 0, "too_close_to_tell": 1}, "mean_difference": -0.447, "mean_absolute_difference_as_percent_of_the_mean_size": 25.1, "mean_absolute_difference_in_changes_between_members_as_percent_of_their_mean_size": 5.1}, "HSE06 against r²SCAN+rVV10": {"on_each_member's_sign": {"agree": 3, "disagree": 0}, "on_each_pair's_order": {"agree": 2, "disagree": 0, "too_close_to_tell": 1}, "mean_difference": 1.25, "mean_absolute_difference_as_percent_of_the_mean_size": 70.5, "mean_absolute_difference_in_changes_between_members_as_percent_of_their_mean_size": 23.1}}}, {"quantity": "the barrier to uniform reversal by the layered hexagonal structure, in meV per formula unit", "methods_and_checks": ["DFT, from structures that the learned potential PET-MAD proposed. Each semilocal functional has its own relaxations, and any other method is a single point on those of r²SCAN+rVV10. A barrier is its top over the starting state, so it leaves out the larger climb from any lower structure on the way. Barriers have no measured values. The nearest checks against measurements follow, for r²SCAN+rVV10. The steepest slope of a uniform reversal's energy against its polarisation, in stress-free cells, against alloy films' coercive fields: 4.0 times as large on 9 values (mark 50%). This missed our marks. In clamped AlScN it's 6 times. Films switch by nuclei and moving walls. That slope's relative changes, against those of coercive fields: the changes are 39% off; 12 of 14 go the right way. This met our marks."], "members": [{"member": "n = 0 (Zn32Mg16O48)", "r²SCAN+rVV10": 51.2, "r²SCAN": 59.8, "PBEsol": 59.3, "LDA": 56.4, "HSE06": 70.0}, {"member": "n = 1 (Zn30Mg16GeO48)", "r²SCAN+rVV10": 37.0, "r²SCAN": 46.0, "PBEsol": 45.0, "LDA": 40.3, "HSE06": 56.1}, {"member": "n = 2 (Zn28Mg16Ge2O48)", "r²SCAN+rVV10": 23.5, "r²SCAN": 32.1, "PBEsol": 30.6, "LDA": 24.4, "HSE06": 40.8}], "agreement": {"margin": 2.0, "all methods": {"on_each_member's_sign": {"agree": 3, "disagree": 0}, "on_each_pair's_order": {"agree": 3, "disagree": 0}}, "r²SCAN against r²SCAN+rVV10": {"on_each_member's_sign": {"agree": 3, "disagree": 0}, "on_each_pair's_order": {"agree": 3, "disagree": 0}, "mean_difference": 8.73, "mean_absolute_difference_as_percent_of_the_mean_size": 23.5, "mean_absolute_difference_in_changes_between_members_as_percent_of_their_mean_size": 1.4}, "PBEsol against r²SCAN+rVV10": {"on_each_member's_sign": {"agree": 3, "disagree": 0}, "on_each_pair's_order": {"agree": 3, "disagree": 0}, "mean_difference": 7.73, "mean_absolute_difference_as_percent_of_the_mean_size": 20.8, "mean_absolute_difference_in_changes_between_members_as_percent_of_their_mean_size": 3.6}, "LDA against r²SCAN+rVV10": {"on_each_member's_sign": {"agree": 3, "disagree": 0}, "on_each_pair's_order": {"agree": 3, "disagree": 0}, "mean_difference": 3.13, "mean_absolute_difference_as_percent_of_the_mean_size": 8.4, "mean_absolute_difference_in_changes_between_members_as_percent_of_their_mean_size": 15.5}, "HSE06 against r²SCAN+rVV10": {"on_each_member's_sign": {"agree": 3, "disagree": 0}, "on_each_pair's_order": {"agree": 3, "disagree": 0}, "mean_difference": 18.4, "mean_absolute_difference_as_percent_of_the_mean_size": 49.4, "mean_absolute_difference_in_changes_between_members_as_percent_of_their_mean_size": 6.5}}}, {"quantity": "the barrier on the lowest free path found, in meV per formula unit", "methods_and_checks": ["DFT, from structures that the learned potential PET-MAD proposed. Each semilocal functional has its own relaxations, and any other method is a single point on those of r²SCAN+rVV10. A barrier is its top over the starting state, so it leaves out the larger climb from any lower structure on the way. On a free path the rows of atoms needn't reverse in step, so its barrier depends on the cell's size. The main method is r²SCAN+rVV10. The other methods have only the saddle that is highest in the main one. Barriers have no measured values. The nearest checks against measurements follow, for r²SCAN+rVV10. The steepest slope of a uniform reversal's energy against its polarisation, in stress-free cells, against alloy films' coercive fields: 4.0 times as large on 9 values (mark 50%). This missed our marks. In clamped AlScN it's 6 times. Films switch by nuclei and moving walls. That slope's relative changes, against those of coercive fields: the changes are 39% off; 12 of 14 go the right way. This met our marks."], "members": [{"member": "n = 0 (Zn32Mg16O48)", "note": "Its rows are in step at its top.", "r²SCAN+rVV10": 51.1, "r²SCAN": 59.8, "PBEsol": 59.3, "LDA": 56.3, "HSE06": 70.0}, {"member": "n = 1 (Zn30Mg16GeO48)", "r²SCAN+rVV10": 31.0, "r²SCAN": 39.8, "PBEsol": 39.8, "LDA": 35.2, "HSE06": 49.9}, {"member": "n = 2 (Zn28Mg16Ge2O48)", "r²SCAN+rVV10": 17.2, "r²SCAN": 25.5, "PBEsol": 24.8, "LDA": 18.6, "HSE06": 34.1}], "agreement": {"margin": 2.0, "all methods": {"on_each_member's_sign": {"agree": 3, "disagree": 0}, "on_each_pair's_order": {"agree": 3, "disagree": 0}}, "r²SCAN against r²SCAN+rVV10": {"on_each_member's_sign": {"agree": 3, "disagree": 0}, "on_each_pair's_order": {"agree": 3, "disagree": 0}, "mean_difference": 8.6, "mean_absolute_difference_as_percent_of_the_mean_size": 26.0, "mean_absolute_difference_in_changes_between_members_as_percent_of_their_mean_size": 1.5}, "PBEsol against r²SCAN+rVV10": {"on_each_member's_sign": {"agree": 3, "disagree": 0}, "on_each_pair's_order": {"agree": 3, "disagree": 0}, "mean_difference": 8.2, "mean_absolute_difference_as_percent_of_the_mean_size": 24.8, "mean_absolute_difference_in_changes_between_members_as_percent_of_their_mean_size": 3.5}, "LDA against r²SCAN+rVV10": {"on_each_member's_sign": {"agree": 3, "disagree": 0}, "on_each_pair's_order": {"agree": 3, "disagree": 0}, "mean_difference": 3.6, "mean_absolute_difference_as_percent_of_the_mean_size": 10.9, "mean_absolute_difference_in_changes_between_members_as_percent_of_their_mean_size": 11.2}, "HSE06 against r²SCAN+rVV10": {"on_each_member's_sign": {"agree": 3, "disagree": 0}, "on_each_pair's_order": {"agree": 3, "disagree": 0}, "mean_difference": 18.2, "mean_absolute_difference_as_percent_of_the_mean_size": 55.1, "mean_absolute_difference_in_changes_between_members_as_percent_of_their_mean_size": 5.9}}}, {"quantity": "the polarisation that reverses by the layered hexagonal structure, in μC/cm²", "methods_and_checks": ["DFT, from structures that the learned potential PET-MAD proposed. Each semilocal functional has its own relaxations, and any other method is a single point on those of r²SCAN+rVV10. The nearest checks against measurements follow, for r²SCAN+rVV10. The polarisation, against the remanent one of AlScN, AlBN, AlYN, AlGdN, GaScN and ZnMgO films: 7% off on 15 values (mark 10%); the changes are 37% off; 6 of 6 go the right way. This met our marks."], "members": [{"member": "n = 0 (Zn32Mg16O48)", "r²SCAN+rVV10": 82.5, "r²SCAN": 82.2, "PBEsol": 82.6, "LDA": 84.9}, {"member": "n = 1 (Zn30Mg16GeO48)", "r²SCAN+rVV10": 80.6, "r²SCAN": 80.4, "PBEsol": 80.8, "LDA": 82.8}, {"member": "n = 2 (Zn28Mg16Ge2O48)", "r²SCAN+rVV10": 79.1, "r²SCAN": 79.1, "PBEsol": 79.3, "LDA": 81.2}], "agreement": {"margin": 0.3, "all methods": {"on_each_member's_sign": {"agree": 3, "disagree": 0}, "on_each_pair's_order": {"agree": 3, "disagree": 0}}, "r²SCAN against r²SCAN+rVV10": {"on_each_member's_sign": {"agree": 3, "disagree": 0}, "on_each_pair's_order": {"agree": 3, "disagree": 0}, "mean_difference": -0.167, "mean_absolute_difference_as_percent_of_the_mean_size": 0.2, "mean_absolute_difference_in_changes_between_members_as_percent_of_their_mean_size": 8.8}, "PBEsol against r²SCAN+rVV10": {"on_each_member's_sign": {"agree": 3, "disagree": 0}, "on_each_pair's_order": {"agree": 3, "disagree": 0}, "mean_difference": 0.167, "mean_absolute_difference_as_percent_of_the_mean_size": 0.2, "mean_absolute_difference_in_changes_between_members_as_percent_of_their_mean_size": 2.9}, "LDA against r²SCAN+rVV10": {"on_each_member's_sign": {"agree": 3, "disagree": 0}, "on_each_pair's_order": {"agree": 3, "disagree": 0}, "mean_difference": 2.23, "mean_absolute_difference_as_percent_of_the_mean_size": 2.8, "mean_absolute_difference_in_changes_between_members_as_percent_of_their_mean_size": 8.8}}}]}